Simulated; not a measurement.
{"formula": "Ni3Cu3Al2", "space_group": "Pmmm", "property": "relaxed structure and formation energy", "method": {"name": "r²SCAN", "program": "dft", "known_error": "On alloys and other crystals with few anions or none in our tests, it missed measured formation enthalpies by 0.05 eV per atom and volumes by 1.5% on average. Its competing phases and elements may have used any of our builds. Put on one zero, their energies agreed within 0.13 meV per atom in nine of ten, but about one magnetic run in fifty ended in another state."}, "notes": ["A learned potential took the relaxation's first steps, and DFT finished it. No distortion of lower symmetry was looked for, except any that an order of spins or orbitals brings, so the crystal may be unstable against one.", "The hull is built from a list of measured and predicted phases of these elements, in the same method. Most of those were relaxed by a learned potential and then loosely by DFT, which in a few left the potential's cell as it was.", "In our tests the cohesive energies of 22 transition metals missed by 0.4 eV per atom on average, and a compound carries its elements' errors in proportion.", "The states at the Fermi level are averaged over about 0.1 eV.", "A label such as Ni1 counts that element's sites, in the structure's order.", "The formation energy is relative to ferromagnetic fcc Ni, fcc Cu and fcc Al.", "Our list of phases has no other structure of this formula, so none was compared."], "values": {"formation_energy_eV_per_atom": -0.34, "energy_above_hull_meV_per_atom": 24, "cohesive_energy_eV_per_atom": 4.44, "band_gap_eV": 0.0, "states_at_fermi_level_per_eV_per_atom": 0.3, "unenhanced_sommerfeld_coefficient_mJ_per_K2_per_mol_of_atoms": 0.7, "density_g_per_cm3": 7.66, "volume_Å3_per_atom": 11.41, "magnetic_order": "none", "dimensions_of_bonding": 3, "is_polar": false, "nearest_neighbours_Å": {"Ni–Al": 2.46, "Ni–Cu": 2.48, "Cu–Cu": 2.5}, "neighbours": {"Ni1": "4 Al at 2.46 Å, 4 Cu at 2.51 Å and 4 Ni at 2.57 Å [cuboctahedron]", "Ni2": "4 Al at 2.53 Å and 8 Cu (4 at 2.53 and 4 at 2.57 Å) [cuboctahedron]", "Ni3": "4 Cu at 2.48 Å, 4 Al at 2.48 Å and 4 Ni at 2.57 Å [cuboctahedron]", "Cu1": "4 Cu at 2.50 Å, 4 Al at 2.55 Å and 4 Ni at 2.57 Å [cuboctahedron]", "Cu2": "6 Ni (2 at 2.48, 2 at 2.51 and 2 at 2.53 Å), 2 Cu at 2.50 Å and 4 Al at 2.57 Å [cuboctahedron]", "Al": "6 Ni (2 at 2.46, 2 at 2.48 and 2 at 2.53 Å) and 6 Cu (2 at 2.55 and 4 at 2.57 Å) [cuboctahedron]"}, "shortest_distances_of_other_pairs_Å": {"Al–Al": 3.35}, "lowest_mixture_of_other_formulas": [{"formula": "Ni5Al3", "space_group": "Cmmm", "share_of_atoms": 0.5, "formation_energy_eV_per_atom": -0.559, "structure_is_from": "the Materials Project"}, {"formula": "Cu", "share_of_atoms": 0.375}, {"formula": "NiAl", "space_group": "Pm-3m", "share_of_atoms": 0.125, "formation_energy_eV_per_atom": -0.676, "structure_is_from": "the Materials Project"}], "energy_above_that_mixture_meV_per_atom": 24}, "structure": {"cell": {"a": 3.6, "b": 3.673, "c": 6.9}, "sites": [["Ni", "1a", 0, 0, 0], ["Ni", "1c", 0, 0, 0.5], ["Ni", "1f", 0.5, 0.5, 0], ["Cu", "1h", 0.5, 0.5, 0.5], ["Cu", "2r", 0, 0.5, 0.2478], ["Al", "2s", 0.5, 0, 0.2426]], "relaxed_in": "r²SCAN", "before_relaxation": {"source": "a calculated one from the Alexandria database", "space_group": "Pmmm", "cell": {"a": 3.652, "b": 3.704, "c": 6.985}, "sites": [["Ni", "1a", 0, 0, 0], ["Ni", "1c", 0, 0, 0.5], ["Ni", "1f", 0.5, 0.5, 0], ["Cu", "1h", 0.5, 0.5, 0.5], ["Cu", "2r", 0, 0.5, 0.2476], ["Al", "2s", 0.5, 0, 0.2425]]}}, "notes_on_the_results": {"notes": ["The relaxed crystal is itself among the listed phases, one from Alexandria.", "No lower state came from starting with parallel spins."]}, "run_times": {"relaxation_and_ground_state": ["The learned potential PET-OMat, first guess at the structure, which DFT may not use (8 atoms): 9 s on 4 vCPUs (AMD EPYC).", "r²SCAN single point, 5 runs (8 atoms): from 10 s (100 k-points, spin-polarised) to 20 s (968 k-points) on 4 vCPUs (AMD EPYC), summing to 75 s.", "r²SCAN relaxation, 2 runs (8 atoms): 7 s (392 k-points, 7 steps) and 12 s (968 k-points, 6 steps) on 16 vCPUs (AMD EPYC).", "r²SCAN single point with band energies (8 atoms, 486 k-points, bands at 394 k-points): 12 s on 16 vCPUs (AMD EPYC).", "Together these used 14 vCPU-minutes."]}}